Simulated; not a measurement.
{"formula": "AgTcCl4", "space_group": "P-1", "property": "altermagnetism and spin splitting", "method": {"name": "r²SCAN+rVV10", "program": "dft", "known_error": "Its classing of a given order agreed with a second analysis for all 137 antiferromagnets in our tests, so it is as sure as the calculated order and structure."}, "notes": ["The remaining notes are on the crystal's structure and ground state.", "Without a U, the gap in r²SCAN+rVV10 of a compound with moments on an open d shell can be several times too narrow.", "r²SCAN+rVV10 can choose the wrong magnetic order, or give one to a crystal that really has none."], "caution": "The crystal's structure or ground state is in some doubt; see the notes after the results.", "values": {"is_altermagnet": false, "largest_spin_moment_within_a_sphere_μB": 0.85}, "structure": {"cell": {"a": 6.89, "b": 6.714, "c": 7.574, "alpha": 63.93, "beta": 62.53, "gamma": 75.75}, "sites": [["Ag", "2i", 0.1765, 0.0976, 0.1027], ["Tc", "2i", 0.47, 0.1755, 0.4741], ["Cl", "2i", 0.1154, 0.2057, 0.7307], ["Cl", "2i", 0.2057, 0.6719, 0.7998], ["Cl", "2i", 0.3148, 0.321, 0.2287], ["Cl", "2i", 0.4165, 0.7854, 0.2931]], "relaxed_in": "r²SCAN+rVV10", "starting_structure": "a calculated one from the Alexandria database"}, "ground_state": {"method": "r²SCAN+rVV10", "program": "dft", "energy_above_hull_meV_per_atom": 12, "magnetic_order": "antiferromagnetic"}, "notes_on_the_results": {"notes": ["In the calculated order, spins are opposed in all of the Tc–Tc pairs at 2.18 Å. The real crystal's pattern can be another.", "It isn't an altermagnet, since a translation takes one spin's atoms to the other's, which makes the two spins' bands the same at every k-point. None of the orders that were searched is one.", "The remaining notes are on the crystal's structure and ground state.", "The crystal's relaxation moved far from the starting structure."]}}